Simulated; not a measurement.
{"material": "amorphous Zn₅₈Ga₃₃In₉ oxide", "family": "amorphous oxide semiconductors", "design": {"base": "Zn", "second": "In", "second_percent": 9, "third": "Ga", "third_percent": 33, "fourth": null, "fourth_percent": 0}, "nominal_atomic_percent": {"Ga": 14.93, "In": 4.07, "O": 54.75, "Zn": 26.24}, "method": "One cell of this glass, which learned potentials quenched from the melt and DFT then relaxed. One cell's values scatter about the glass's. Springs kept the hot anions from pairing. So fast a quench leaves more disorder than a real glass has, and the composition may really crystallise or unmix. VASP then calculated the cells in r²SCAN+rVV10 at one k-point, without spin. A cell counts as relaxed if no force is over 0.15 eV/Å. A learned potential proposes how the ions follow a strain or a field, and directions in which it slides are pinned. That can leave one cell's modulus a fifth too high. The moduli are Voigt's averages, an upper bound. Neighbours are counted within 1.32 times the cation's usual distance to its three nearest anions, and their means are over the cations. The mean bond length averages each kind of bond's median. The formation energy is from the elements' crystals and molecules, whose runs had their own cutoff and k-meshes, with no correction. The electrons' responses are plain r²SCAN's. The spectrum is of independent electrons on a finer mesh, with the empty bands raised by HSE06's shift. Tauc's line is fitted where α is 30,000 to 200,000 per cm, and no gap is given where it ends well below the cells' lowest transitions. The index is at 633 nm, from ε∞ in a finite field, with that spectrum's dispersion.", "check_against_measurements": {"summary": "Against measurements on dense films and bulk glasses of oxides and oxynitrides, this method's mean error, and its root-mean-square error in a change, were: density 1% low and 5% (45 cases); Young's modulus 18% low and 21% (29 cases); index 1% high and 3% (34 cases); dielectric constant κ 3% low and 37% (76 cases); Tauc gap 13% low and 23% (31 cases, and 1 with no value). Over amorphous materials of all sorts, they were 1% high and 2% for 50 bond lengths, and 1% high and 13% for 53 coordination numbers. No formation energy or thermal conductivity was compared.", "properties": {"density": {"bar": "met", "least_change_taken_as_resolved": "12%"}, "Young's modulus": {"bar": "missed, with an error in a change of 21% (23% among films), against a bar of 11% and 64% for predicting no change", "least_change_taken_as_resolved": "26%"}, "refractive index": {"bar": "missed, with an error in a change of 4.1% among films, against a bar of 3.5% and 19% for predicting no change", "least_change_taken_as_resolved": "7%"}, "dielectric constant κ": {"bar": "missed, with an error in a change of 37% (45% among films), against a bar of 15% and 90% for predicting no change", "least_change_taken_as_resolved": "57%"}, "mean bond length": {"bar": "missed, with an error in a change of 2.7% among films, against a bar of 2% and 22% for predicting no change", "least_change_taken_as_resolved": "4%"}, "mean coordination number": {"bar": "missed, with an error in a change of 13% (15% among films), against a bar of 10% and 69% for predicting no change", "least_change_taken_as_resolved": "17%"}}}, "atoms_in_the_cell": {"Ga": 14, "In": 4, "O": 53, "Zn": 26}, "density_g_per_cm3": 5.487, "youngs_modulus_gpa": 85.697, "mean_coordination": 4.318, "mean_bond_length_angstrom": 1.973, "formation_energy_ev_per_atom": -1.715, "bulk_modulus_gpa": 87.892, "shear_modulus_gpa": 32.036, "failures": [], "structure_from_the_learned_potential": {"cubic_cell_side_angstrom": 10.664, "positions_angstrom": {"Ga": [[7.021, 3.312, 0.037], [2.327, 9.971, 0.645], [0.956, 1.099, 9.136], [4.117, 0.599, 6.853], [0.411, 7.864, 10.511], [5.891, 5.759, 9.044], [10.22, 9.185, 7.79], [5.769, 2.131, 2.524], [2.809, 5.789, 10.475], [3.535, 4.245, 2.956], [3.027, 8.79, 6.045], [3.1, 3.229, 8.367], [3.106, 2.537, 0.607], [6.226, 10.501, 4.651]], "In": [[6.922, 5.217, 3.825], [8.903, 2.079, 5.194], [5.276, 0.672, 9.944], [10.485, 3.947, 9.461]], "O": [[5.925, 4.744, 10.59], [10.047, 1.408, 2.246], [8.566, 6.61, 4.149], [0.348, 2.214, 5.049], [4.863, 2.019, 0.821], [1.16, 7.094, 3.086], [5.593, 6.22, 5.005], [0.579, 9.781, 10.622], [8.614, 9.903, 8.419], [7.178, 7.036, 9.561], [3.005, 1.315, 5.596], [0.196, 7.738, 8.734], [3.496, 5.487, 1.565], [5.948, 9.608, 8.99], [2.532, 2.787, 2.318], [5.065, 0.605, 3.23], [8.189, 4.051, 5.05], [8.31, 2.318, 7.161], [9.72, 7.164, 0.922], [8.085, 10.14, 0.674], [9.414, 5.123, 8.179], [10.089, 8.13, 6.325], [6.251, 4.547, 7.682], [2.284, 1.079, 10.457], [6.892, 1.963, 9.435], [3.231, 4.165, 6.891], [8.774, 4.119, 0.107], [4.667, 7.711, 2.376], [7.583, 1.049, 4.047], [0.418, 5.238, 5.85], [6.752, 9.186, 3.064], [4.21, 6.603, 9.388], [7.107, 9.135, 5.64], [2.716, 4.756, 4.433], [1.288, 2.761, 8.304], [9.503, 9.176, 3.347], [2.252, 9.905, 2.464], [1.661, 9.623, 5.091], [3.196, 3.917, 10.05], [2.859, 7.032, 6.141], [0.575, 0.068, 7.679], [3.485, 9.662, 7.635], [10.047, 1.759, 9.886], [2.221, 7.707, 0.308], [10.405, 4.254, 2.814], [0.962, 5.356, 10.596], [5.908, 0.812, 6.423], [5.314, 3.781, 3.222], [4.286, 1.774, 8.347], [7.333, 2.565, 1.695], [7.212, 6.167, 1.922], [4.456, 9.443, 4.974], [4.166, 9.767, 0.244]], "Zn": [[9.791, 5.17, 4.458], [7.599, 8.9, 9.962], [0.711, 9.061, 3.467], [5.246, 9.514, 1.903], [1.185, 0.651, 5.933], [6.9, 9.787, 7.349], [0.779, 2.469, 3.098], [0.279, 5.808, 1.802], [9.848, 0.305, 0.655], [4.117, 5.506, 5.913], [8.298, 10.543, 2.63], [6.25, 2.526, 7.543], [4.247, 8.542, 9.149], [8.745, 8.358, 5.037], [5.54, 7.933, 4.225], [3.229, 0.111, 3.953], [5.385, 6.156, 1.329], [10.464, 6.443, 7.262], [8.596, 1.176, 8.71], [9.187, 3.102, 1.805], [8.255, 6.021, 0.154], [8.387, 7.741, 2.468], [1.667, 3.668, 5.808], [2.824, 7.47, 2.241], [8.109, 4.408, 7.037], [1.626, 6.394, 4.817]]}}, "structure_relaxed_by_dft": {"cubic_cell_side_angstrom": 10.643, "positions_angstrom": {"Ga": [[7.004, 3.307, 0.042], [2.32, 9.902, 0.635], [0.964, 1.083, 9.133], [4.094, 0.603, 6.865], [0.401, 7.84, 10.475], [5.876, 5.75, 9.0], [10.219, 9.157, 7.757], [5.816, 2.099, 2.577], [2.797, 5.786, 10.456], [3.535, 4.214, 2.955], [2.997, 8.767, 6.063], [3.104, 3.22, 8.373], [3.138, 2.495, 0.621], [6.173, 10.486, 4.661]], "In": [[6.915, 5.208, 3.8], [8.87, 2.075, 5.137], [5.313, 0.664, 9.943], [10.467, 3.945, 9.427]], "O": [[5.888, 4.732, 10.552], [10.0, 1.392, 2.267], [8.564, 6.592, 4.108], [0.33, 2.204, 5.026], [4.91, 2.02, 0.839], [1.129, 7.081, 3.099], [5.612, 6.208, 5.014], [0.549, 9.772, 10.576], [8.615, 9.874, 8.406], [7.158, 7.029, 9.531], [2.991, 1.338, 5.592], [0.274, 7.716, 8.684], [3.465, 5.477, 1.575], [5.941, 9.587, 8.956], [2.545, 2.735, 2.335], [5.019, 0.573, 3.218], [8.181, 4.04, 5.009], [8.308, 2.294, 7.112], [9.67, 7.184, 0.915], [8.007, 10.18, 0.653], [9.385, 5.126, 8.166], [10.081, 8.1, 6.284], [6.241, 4.536, 7.634], [2.303, 1.048, 10.442], [6.903, 1.964, 9.403], [3.255, 4.151, 6.893], [8.769, 4.118, 0.093], [4.649, 7.683, 2.395], [7.48, 1.101, 4.004], [0.427, 5.189, 5.846], [6.747, 9.146, 3.04], [4.19, 6.595, 9.368], [7.102, 9.127, 5.617], [2.72, 4.742, 4.434], [1.284, 2.759, 8.284], [9.466, 9.199, 3.333], [2.226, 9.883, 2.463], [1.646, 9.611, 5.087], [3.153, 3.904, 10.064], [2.846, 7.001, 6.158], [0.572, 0.075, 7.66], [3.446, 9.653, 7.654], [10.039, 1.774, 9.883], [2.219, 7.741, 0.343], [10.416, 4.241, 2.793], [0.935, 5.409, 10.543], [5.889, 0.815, 6.412], [5.322, 3.767, 3.247], [4.293, 1.767, 8.363], [7.346, 2.587, 1.707], [7.187, 6.151, 1.894], [4.435, 9.417, 4.992], [4.182, 9.744, 0.248]], "Zn": [[9.795, 5.159, 4.439], [7.58, 8.883, 9.947], [0.687, 9.053, 3.463], [5.224, 9.482, 1.9], [1.163, 0.665, 5.917], [6.907, 9.768, 7.333], [0.79, 2.434, 3.084], [0.262, 5.816, 1.795], [9.808, 0.31, 0.651], [4.136, 5.486, 5.912], [8.25, 10.555, 2.617], [6.235, 2.525, 7.518], [4.243, 8.534, 9.147], [8.729, 8.332, 5.006], [5.534, 7.916, 4.229], [3.193, 0.112, 3.944], [5.359, 6.138, 1.32], [10.479, 6.418, 7.243], [8.598, 1.179, 8.683], [9.189, 3.114, 1.79], [8.24, 6.009, 0.137], [8.334, 7.75, 2.447], [1.692, 3.629, 5.804], [2.81, 7.443, 2.281], [8.112, 4.395, 6.997], [1.627, 6.367, 4.819]]}}, "run_times": ["melt and quench on the learned potential PET-MAD-S 1.6 (with VASP's single points, to correct its pressure), 6 runs (95 to 104 atoms): 3,100 to 4,376 s each on 16 vCPUs (AMD EPYC).", "r²SCAN+rVV10 relaxation in VASP, 6 runs (95 to 104 atoms): 756 to 4,562 s each on 16 vCPUs (AMD EPYC, Intel Xeon).", "r²SCAN response to a field in VASP, 4 runs (95 to 104 atoms): 2,323 to 3,078 s each on 16 vCPUs (AMD EPYC).", "r²SCAN+rVV10 force constants in VASP, 4 runs (95 to 104 atoms): 1,159 to 2,041 s each on 16 vCPUs (AMD EPYC).", "r²SCAN+rVV10 elastic constants in VASP, with no result: 2,872 s on 16 vCPUs (AMD EPYC).", "HSE06 levels in VASP, 4 runs (95 to 104 atoms): 258 to 499 s each on 16 vCPUs (AMD EPYC).", "r²SCAN optical spectrum in VASP, 4 runs (95 to 104 atoms): 1,616 to 2,114 s each on 16 vCPUs (AMD EPYC, Intel Xeon).", "r²SCAN+rVV10 elastic constants in VASP, 5 runs (97 to 104 atoms): 2,219 to 3,439 s each on 16 vCPUs (AMD EPYC, Intel Xeon)."]}